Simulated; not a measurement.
{"formula": "ScWMo2", "space_group": "Imm2", "property": "Bader charges", "method": {"name": "r²SCAN, with Bader's analysis of the density", "program": "our DFT code", "known_error": "In our tests on over 100 crystals, our DFT code's and VASP's mean charges of an element differed by 0.01 e in the median, and by about 0.3 e at most, in perchlorates, where our DFT code's match a calculation with all the electrons."}, "notes": ["Sites are numbered by element in the order of the structure's list, and are given only where an element's atoms differ by 0.05 e or more.", "A Bader charge is not an oxidation state: in a salt it's usually smaller, and in an alloy it also counts how the atoms share the space.", "Our own script averages the atoms' charges, and gives any maximum of the density on a bond between two like atoms of a non-metal or metalloid to those atoms.", "Electrons between the atoms, as in an electride, count as an atom's unless the density has a maximum there.", "The values leave out spin–orbit coupling."], "structure": {"cell": {"a": 3.166, "b": 4.586, "c": 9.179}, "sites": [["Sc", "2a", 0, 0, 0], ["W", "2b", 0, 0.5, 0.2335], ["Mo", "2a", 0, 0, 0.4965], ["Mo", "2b", 0, 0.5, 0.7616]], "relaxed_in": "r²SCAN", "starting_structure": "a calculated one from the Alexandria database"}, "values": {"mean_charges_e": {"Sc": 1.37, "W": -0.56, "Mo": -0.4}, "charges_of_unlike_sites_e": {"Mo1": -0.48, "Mo2": -0.33}, "mean_basin_volumes_Å3": {"Sc": 10.1, "W": 20.0, "Mo": 18.3}}, "ground_state": {"method": "r²SCAN", "program": "our DFT code", "energy_above_hull_meV_per_atom": 122, "magnetic_order": "none"}, "run_times": {"this_property": ["Our DFT code, r²SCAN single point with Bader charges (4 atoms, 3,000 k-points): 58 s on 4 vCPUs (Intel Xeon)."]}}